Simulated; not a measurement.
{"material": "In on AlSb(110)", "family": "semiconductors under one contact", "design": {"semiconductor": "AlSb", "face": "(110)", "contact": "In"}, "name": "In on AlSb(110)", "semiconductor": "AlSb", "semiconductor_face": "(110)", "contact": "In", "contact_structure": "body-centred tetragonal", "contact_space_group": "I4/mmm", "spin": "none, so any magnetic order is left out", "terminating_element": null, "segregated_element": null, "method": "Periodic cells of alternating semiconductor and contact, each with two interfaces and its own orientation of the contact, which takes the strain. The learned potential PET-MAD chose each cell's endings and arrangement. Our DFT code then relaxed all but the semiconductor's middle in r²SCAN (PAW, 480 eV). A barrier joins r²SCAN's Fermi level to the bulk's HSE06 band edges through the electrostatic potential in that middle, with spin–orbit coupling in the valence edge. It and the interface energy are means of the cell's two interfaces. The interface energy is against the bulk semiconductor and the strained contact, whose strain energy is the learned potential's, at the chemical potentials given, and against the pure element for any added atoms. A relaxation has settled once its forces are under 0.12 eV/Å and the next step promises under 0.03 eV, or once they are under 0.35 eV/Å and two steps have gained under 0.03 eV.", "check_against_measurements": {"summary": "The calculated electron barriers were compared with 84 published values, for cleanly laid metals and a few silicides on 16 semiconductors, and their difference between two semiconductors under one contact was 0.42 eV off (root mean square), or 0.38 eV without two partly finished cases. Diamond, SiC, GaN and ZnO were then set aside, as their barriers had been 0.6 to 1.2 eV off in separate checks of changing the contact, and on the other eleven it was 0.30 eV off, against 0.58 eV for predicting none, with barriers that were 0.16 eV too low on average, and nearly 0.4 eV on ZnS, ZnTe and CdTe. The difference between two contacts on one III–V crystal was worse than predicting none, and so was that between two nitrides or other such compounds on Si or Ge. On Ge, counting a later comparison, six of the seven contacts that were calculated under 0.35 eV measure 0.49 to 0.60. The ordered alloys, InAs, GaSb, AlSb, AlP, BP, BAs, BeTe, CdSe, the polar faces of CdS, compound contacts on any of these but Si and Ge, hole barriers, interface energies and the effect of changing the face are unchecked.", "properties": {"electron barrier": {"bar": "missed, with an error in a change of 0.42 eV, against a bar of 0.40 and 1.50 for predicting no change, once two partly finished cases are counted", "least_change_taken_as_resolved": "0.45 eV"}}, "failed": {"a barrier's change between two contacts on one III–V crystal": "an error in a change of 0.22 eV, against a bar of 0.40 and 0.17 for predicting no change", "a barrier's change between two nitrides or other such compounds on Si or Ge": "an error in a change of 0.36 eV, against a bar of 0.40 and 0.26 for predicting no change"}}, "notes": ["every interface is clean and at 0 K; the search lets the outer 3 to 4 Å of each crystal mix, which for a reactive metal can take up most or all of the contact, as that may be only 11 Å thick", "the search is short and can miss the lowest arrangement, and the barriers have no image lowering or band bending", "VASP supplied the band edges' small steps from the k-mesh to the true extrema, and the spin–orbit shift", "the k-mesh is shifted to leave out the zone's centre, so states at a band's very edge aren't sampled; a negative barrier means that the Fermi level lies in the band, and its size is rough"], "caution": "Some of these results are doubtful; see the notes after them.", "electron_barrier_eV": 1.16, "hole_barrier_eV": 0.41, "hse06_band_gap_eV": 1.57, "interface_energy_J_per_m2": 0.26, "values_are": "means over the cells", "cells_without_a_result": 0, "barrier_standard_error_eV": 0.07, "barrier_standard_error_is": "from the 0.14 eV by which such a contact's cells usually scatter", "chemical_potentials_against_the_elements_eV": {"Al": -0.27, "Sb": -0.27, "In": 0.0}, "cells": [{"contact_face": "(110)", "contact_strains_percent": [5.7, -4.5], "area_angstrom2": 81.0, "formula": "Al33In42Sb39", "electron_barrier_eV": 1.17, "hole_barrier_eV": 0.4, "interface_energy_J_per_m2": 0.23, "k_mesh": [4, 4, 1], "largest_force_eV_per_angstrom": 0.062, "relaxation_settled": true, "thickest_mixed_layer_angstrom": 0.2, "contact_atoms": 42, "contact_atoms_over_3.6_angstrom_from_the_semiconductors": 29, "structure_from_the_learned_potential": {"lattice_angstrom": [[4.37, 6.18, 0.0], [-8.74, 6.18, 0.0], [1.326, 0.63, 41.481]], "species": ["In", "In", "In", "In", "In", "In", "In", "In", "In", "In", "In", "In", "In", "Sb", "Sb", "In", "Sb", "Sb", "Sb", "Sb", "Al", "Al", "Al", "Al", "Al", "Al", "Sb", "Sb", "Sb", "Al", "Al", "Al", "Sb", "Sb", "Sb", "Al", "Al", "Al", "Sb", "Sb", "Sb", "Al", "Al", "Al", "Sb", "Sb", "Sb", "Al", "Al", "Al", "Sb", "Sb", "Sb", "Al", "Al", "Al", "Sb", "Sb", "Sb", "Al", "Al", "Al", "Sb", "Sb", "Sb", "Sb", "Sb", "Sb", "Al", "Al", "Al", "Al", "Al", "Al", "Sb", "Sb", "Sb", "Sb", "Sb", "Sb", "Al", "Al", "Al", "Sb", "In", "In", "Sb", "Sb", "In", "In", "In", "In", "In", "In", "In", "In", "In", "In", "In", "In", "In", "In", "In", "In", "In", "In", "In", "In", "In", "In", "In", "In", "In", "In"], "cartesian_positions_angstrom": [[-0.478, 2.325, -16.428], [-4.167, 8.113, -16.224], [-6.932, 6.388, -16.005], [-2.596, 5.571, -16.585], [-5.482, 3.692, -15.995], [0.968, 7.591, -15.701], [3.135, 5.359, -16.139], [-0.206, 4.89, -14.726], [-6.595, 9.138, -14.526], [-3.2, 4.07, -13.933], [-3.429, 10.085, -14.02], [-4.322, 12.268, -12.3], [-4.184, 6.096, -12.117], [-2.112, 1.811, -12.286], [-6.454, 7.794, -12.037], [-0.002, 6.3, -12.215], [-2.198, 8.105, -12.188], [-4.392, 10.859, -9.794], [-0.013, 4.644, -9.861], [-4.34, 4.584, -9.732], [-6.55, 9.307, -9.83], [-2.16, 3.047, -9.879], [-2.214, 9.31, -9.829], [-4.372, 12.384, -7.622], [0.001, 6.178, -7.66], [-4.358, 6.197, -7.623], [-6.552, 7.734, -7.66], [2.19, 7.724, -7.664], [-2.177, 7.734, -7.663], [-2.185, 9.27, -5.463], [-6.555, 9.27, -5.463], [-2.185, 3.09, -5.463], [-4.37, 4.635, -5.463], [-4.37, 10.816, -5.463], [0.0, 4.635, -5.463], [-4.37, 6.18, -3.278], [-4.37, 12.361, -3.278], [0.0, 6.18, -3.278], [-2.185, 7.725, -3.278], [-6.555, 7.725, -3.278], [2.185, 7.725, -3.278], [-2.185, 9.27, -1.092], [-6.555, 9.27, -1.092], [-2.185, 3.09, -1.092], [-4.37, 4.635, -1.092], [-4.37, 10.816, -1.092], [0.0, 4.635, -1.092], [-4.37, 6.18, 1.092], [-8.74, 6.18, 1.092], [0.0, 6.18, 1.092], [-2.185, 7.725, 1.092], [-6.555, 7.725, 1.092], [2.185, 7.725, 1.092], [-2.185, 9.27, 3.278], [-6.555, 9.27, 3.278], [-2.185, 3.09, 3.278], [-4.37, 4.635, 3.278], [-4.37, 10.816, 3.278], [0.0, 4.635, 3.278], [-4.37, 6.18, 5.463], [-8.74, 6.18, 5.463], [0.0, 6.18, 5.463], [-2.185, 7.725, 5.463], [-6.555, 7.725, 5.463], [2.185, 7.725, 5.463], [-4.372, 10.797, 7.624], [0.002, 4.622, 7.635], [-4.373, 4.637, 7.65], [-2.183, 9.259, 7.665], [-6.557, 9.253, 7.661], [-2.194, 3.085, 7.659], [-4.386, 12.365, 9.777], [-0.01, 6.182, 9.799], [-4.366, 6.181, 9.837], [-6.566, 7.71, 9.858], [-2.183, 7.725, 9.872], [2.177, 7.721, 9.858], [-4.383, 10.776, 11.896], [-0.026, 4.64, 11.967], [-4.351, 4.625, 12.006], [-2.191, 9.283, 12.059], [-6.58, 9.286, 12.028], [-2.178, 3.083, 12.053], [-6.571, 7.854, 14.287], [-4.364, 12.224, 14.317], [-0.067, 6.259, 14.293], [-2.226, 8.129, 14.478], [2.23, 7.859, 14.34], [-4.323, 6.146, 14.437], [-0.492, 10.188, 16.338], [-3.777, 10.16, 16.221], [2.011, 2.855, 16.888], [-0.241, 4.893, 16.721], [-2.085, 2.608, 17.093], [-2.62, 5.643, 18.409], [-8.48, 7.215, 18.486], [-0.397, 7.841, 18.298], [-4.264, 8.121, 18.37], [2.039, 5.607, 18.457], [-2.229, 10.867, 18.753], [2.125, 7.84, 20.65], [-0.494, 5.918, 20.93], [-4.053, 4.159, 20.572], [-2.377, 8.384, 20.912], [-5.842, 6.984, 20.708], [-4.777, 10.64, 20.526], [0.908, 3.264, 20.57], [-1.383, 3.708, 22.978], [0.094, 8.434, 23.183], [-3.706, 6.226, 22.903], [-2.239, 10.755, 23.003], [-5.335, 9.122, 23.094], [-8.543, 6.931, 22.388], [1.718, 5.662, 23.392]]}, "structure_relaxed_in_r2scan": {"lattice_angstrom": [[4.37, 6.18, 0.0], [-8.74, 6.18, 0.0], [1.448, 0.696, 41.693]], "species": ["In", "In", "In", "In", "In", "In", "In", "In", "In", "In", "In", "In", "In", "Sb", "Sb", "In", "Sb", "Sb", "Sb", "Sb", "Al", "Al", "Al", "Al", "Al", "Al", "Sb", "Sb", "Sb", "Al", "Al", "Al", "Sb", "Sb", "Sb", "Al", "Al", "Al", "Sb", "Sb", "Sb", "Al", "Al", "Al", "Sb", "Sb", "Sb", "Al", "Al", "Al", "Sb", "Sb", "Sb", "Al", "Al", "Al", "Sb", "Sb", "Sb", "Al", "Al", "Al", "Sb", "Sb", "Sb", "Sb", "Sb", "Sb", "Al", "Al", "Al", "Al", "Al", "Al", "Sb", "Sb", "Sb", "Sb", "Sb", "Sb", "Al", "Al", "Al", "Sb", "In", "In", "Sb", "Sb", "In", "In", "In", "In", "In", "In", "In", "In", "In", "In", "In", "In", "In", "In", "In", "In", "In", "In", "In", "In", "In", "In", "In", "In", "In", "In"], "cartesian_positions_angstrom": [[-0.564, 2.398, -16.273], [-4.166, 8.12, -16.161], [-6.92, 6.581, -16.052], [-2.809, 5.451, -16.723], [-5.535, 3.789, -16.178], [0.832, 7.579, -15.795], [3.171, 5.401, -16.19], [-0.325, 4.92, -14.692], [-6.618, 9.358, -14.411], [-3.279, 3.96, -13.951], [-3.343, 10.148, -14.033], [-4.315, 12.237, -12.263], [-4.15, 6.094, -12.172], [-2.089, 1.796, -12.242], [-6.447, 7.772, -12.066], [0.027, 6.297, -12.171], [-2.163, 8.123, -12.213], [-4.388, 10.83, -9.77], [-0.008, 4.624, -9.844], [-4.347, 4.601, -9.75], [-6.545, 9.278, -9.833], [-2.175, 3.051, -9.855], [-2.2, 9.296, -9.821], [-4.369, 12.379, -7.621], [0.008, 6.173, -7.656], [-4.353, 6.193, -7.627], [-6.549, 7.725, -7.651], [2.191, 7.72, -7.65], [-2.171, 7.726, -7.653], [-2.185, 9.27, -5.463], [-6.555, 9.27, -5.463], [-2.185, 3.09, -5.463], [-4.37, 4.635, -5.463], [-4.37, 10.816, -5.463], [0.0, 4.635, -5.463], [-4.37, 6.18, -3.278], [-4.37, 12.361, -3.278], [0.0, 6.18, -3.278], [-2.185, 7.725, -3.278], [-6.555, 7.725, -3.278], [2.185, 7.725, -3.278], [-2.185, 9.27, -1.092], [-6.555, 9.27, -1.092], [-2.185, 3.09, -1.092], [-4.37, 4.635, -1.092], [-4.37, 10.816, -1.092], [0.0, 4.635, -1.092], [-4.37, 6.18, 1.092], [-8.74, 6.18, 1.092], [0.0, 6.18, 1.092], [-2.185, 7.725, 1.092], [-6.555, 7.725, 1.092], [2.185, 7.725, 1.092], [-2.185, 9.27, 3.278], [-6.555, 9.27, 3.278], [-2.185, 3.09, 3.278], [-4.37, 4.635, 3.278], [-4.37, 10.816, 3.278], [0.0, 4.635, 3.278], [-4.37, 6.18, 5.463], [-8.74, 6.18, 5.463], [0.0, 6.18, 5.463], [-2.185, 7.725, 5.463], [-6.555, 7.725, 5.463], [2.185, 7.725, 5.463], [-4.366, 10.81, 7.627], [0.002, 4.639, 7.641], [-4.365, 4.646, 7.646], [-2.176, 9.27, 7.659], [-6.555, 9.274, 7.639], [-2.185, 3.096, 7.648], [-4.373, 12.382, 9.778], [0.004, 6.2, 9.809], [-4.354, 6.207, 9.816], [-6.555, 7.727, 9.818], [-2.169, 7.747, 9.868], [2.19, 7.738, 9.841], [-4.366, 10.791, 11.895], [-0.002, 4.66, 11.98], [-4.338, 4.668, 11.98], [-2.159, 9.306, 12.059], [-6.56, 9.302, 11.974], [-2.174, 3.124, 12.013], [-6.538, 7.852, 14.213], [-4.399, 12.31, 14.283], [-0.055, 6.288, 14.306], [-2.217, 8.178, 14.511], [2.208, 7.958, 14.335], [-4.299, 6.136, 14.466], [-0.505, 10.114, 16.257], [-3.9, 10.242, 16.239], [1.992, 2.898, 16.772], [-0.116, 5.114, 16.875], [-2.023, 2.808, 17.069], [-2.587, 5.632, 18.592], [-8.556, 7.068, 18.094], [-0.217, 7.844, 18.454], [-4.227, 8.12, 18.387], [2.138, 5.245, 18.81], [-2.166, 10.531, 18.715], [2.235, 7.884, 20.416], [-0.182, 5.893, 21.16], [-4.051, 4.151, 20.809], [-2.239, 8.192, 21.113], [-6.108, 6.834, 20.315], [-4.527, 10.446, 20.738], [0.642, 3.059, 20.436], [-1.406, 3.603, 23.007], [0.087, 8.429, 23.355], [-4.101, 6.456, 22.865], [-2.346, 10.634, 23.113], [-6.051, 8.957, 22.926], [-8.543, 6.937, 22.518], [1.883, 5.785, 23.589]]}}, {"contact_face": "(001)", "contact_strains_percent": [1.1, -4.7], "area_angstrom2": 81.0, "formula": "Al31In47Sb37", "electron_barrier_eV": 1.15, "hole_barrier_eV": 0.42, "interface_energy_J_per_m2": 0.25, "k_mesh": [4, 2, 1], "largest_force_eV_per_angstrom": 0.063, "relaxation_settled": true, "thickest_mixed_layer_angstrom": 2.1, "contact_atoms": 47, "contact_atoms_over_3.6_angstrom_from_the_semiconductors": 34, "structure_from_the_learned_potential": {"lattice_angstrom": [[0.0, 6.18, 0.0], [-13.11, 0.0, 0.0], [2.078, 0.64, 41.679]], "species": ["In", "In", "In", "In", "In", "In", "In", "In", "In", "In", "In", "Sb", "In", "In", "In", "Al", "Sb", "In", "Sb", "Sb", "Sb", "Sb", "Al", "Sb", "Al", "Al", "Al", "Al", "Al", "Sb", "Sb", "Sb", "Al", "Al", "Al", "Sb", "Sb", "Sb", "Al", "Al", "Al", "Sb", "Sb", "Sb", "Al", "Al", "Al", "Sb", "Sb", "Sb", "Al", "Al", "Al", "Sb", "Sb", "Sb", "Al", "Al", "Al", "Sb", "Sb", "Sb", "Al", "Al", "Al", "Sb", "Sb", "Sb", "Sb", "Sb", "Sb", "Al", "Al", "Al", "Al", "Al", "Al", "Sb", "Sb", "Sb", "Sb", "Sb", "Sb", "In", "In", "In", "In", "In", "In", "In", "In", "In", "In", "In", "In", "In", "In", "In", "In", "In", "In", "In", "In", "In", "In", "In", "In", "In", "In", "In", "In", "In", "In", "In", "In"], "cartesian_positions_angstrom": [[-11.18, 4.958, -17.886], [-8.239, 5.815, -16.847], [-1.904, 5.675, -16.557], [-5.177, 5.792, -17.121], [-0.559, 2.251, -16.482], [-10.225, 1.983, -17.232], [-6.926, 2.342, -17.148], [-3.758, 2.319, -16.555], [1.18, 5.928, -15.154], [-4.002, 4.605, -14.597], [-6.575, 3.2, -14.383], [-8.972, 4.83, -14.251], [-11.111, 2.822, -14.514], [-1.033, 3.92, -14.004], [-4.311, 6.179, -12.265], [-8.794, 6.234, -11.995], [-6.63, 1.574, -12.058], [-13.227, 6.089, -12.168], [-2.15, 1.857, -12.215], [-10.94, 1.588, -11.945], [-8.721, 4.646, -9.843], [-4.325, 4.632, -9.85], [-6.525, 3.11, -9.864], [-13.13, 4.605, -9.745], [-10.929, 3.135, -9.782], [-2.174, 3.053, -9.837], [-8.72, 6.184, -7.646], [-4.383, 6.167, -7.658], [-13.115, 6.206, -7.621], [-6.545, 1.563, -7.67], [-10.909, 1.54, -7.642], [-2.203, 1.531, -7.646], [-10.925, 3.09, -5.463], [-6.555, 3.09, -5.463], [-2.185, 3.09, -5.463], [-13.11, 4.635, -5.463], [-8.74, 4.635, -5.463], [-4.37, 4.635, -5.463], [-8.74, 0.0, -3.278], [-4.37, 0.0, -3.278], [-13.11, 0.0, -3.278], [-10.925, 1.545, -3.278], [-6.555, 1.545, -3.278], [-2.185, 1.545, -3.278], [-6.555, 3.09, -1.092], [-2.185, 3.09, -1.092], [-10.925, 3.09, -1.092], [-8.74, 4.635, -1.092], [-4.37, 4.635, -1.092], [0.0, 4.635, -1.092], [-4.37, 0.0, 1.092], [-13.11, 0.0, 1.092], [-8.74, 0.0, 1.092], [-6.555, 1.545, 1.092], [-2.185, 1.545, 1.092], [-10.925, 1.545, 1.092], [-2.185, 3.09, 3.278], [-10.925, 3.09, 3.278], [-6.555, 3.09, 3.278], [-4.37, 4.635, 3.278], [0.0, 4.635, 3.278], [-8.74, 4.635, 3.278], [-13.11, 0.0, 5.463], [-8.74, 0.0, 5.463], [-4.37, 0.0, 5.463], [-2.185, 1.545, 5.463], [-10.925, 1.545, 5.463], [-6.555, 1.545, 5.463], [-13.102, 4.634, 7.646], [-4.381, 4.631, 7.644], [-8.743, 4.632, 7.659], [-2.188, 3.114, 7.619], [-10.934, 3.084, 7.659], [-6.556, 3.084, 7.655], [-8.75, 6.259, 9.782], [-0.035, 6.153, 9.84], [-4.33, 6.153, 9.835], [-2.181, 1.53, 9.752], [-10.97, 1.552, 9.859], [-6.515, 1.537, 9.841], [-0.098, 4.796, 12.145], [-4.267, 4.799, 12.133], [-8.765, 4.873, 12.036], [-10.933, 3.126, 12.254], [-6.572, 3.171, 12.181], [-2.188, 2.86, 12.259], [-0.698, 0.679, 14.041], [-3.649, 0.678, 14.029], [-8.718, 0.45, 14.225], [-6.217, 1.951, 14.702], [-11.224, 1.965, 14.835], [-3.819, 2.641, 16.587], [-0.71, 2.628, 16.507], [-10.325, -0.372, 16.668], [-6.9, -0.36, 16.615], [-0.388, 5.569, 16.794], [-3.642, 5.614, 16.785], [-10.309, 2.978, 17.452], [-7.231, 2.968, 17.283], [-2.058, 1.166, 19.084], [-12.037, 0.944, 19.015], [-8.642, 0.602, 19.078], [-5.315, 1.113, 18.981], [-2.3, 4.242, 19.387], [-12.403, 3.925, 19.619], [-8.699, 3.78, 20.121], [-5.44, 4.261, 19.558], [-3.847, 7.544, 21.712], [-0.553, 7.475, 21.978], [-10.745, 5.868, 21.399], [-7.114, 7.525, 21.656], [-3.155, 4.391, 22.292], [-0.074, 4.35, 22.767], [-10.468, 2.602, 22.372], [-6.459, 4.506, 22.441]]}, "structure_relaxed_in_r2scan": {"lattice_angstrom": [[0.0, 6.18, 0.0], [-13.11, 0.0, 0.0], [2.277, 0.618, 41.533]], "species": ["In", "In", "In", "In", "In", "In", "In", "In", "In", "In", "In", "Sb", "In", "In", "In", "Al", "Sb", "In", "Sb", "Sb", "Sb", "Sb", "Al", "Sb", "Al", "Al", "Al", "Al", "Al", "Sb", "Sb", "Sb", "Al", "Al", "Al", "Sb", "Sb", "Sb", "Al", "Al", "Al", "Sb", "Sb", "Sb", "Al", "Al", "Al", "Sb", "Sb", "Sb", "Al", "Al", "Al", "Sb", "Sb", "Sb", "Al", "Al", "Al", "Sb", "Sb", "Sb", "Al", "Al", "Al", "Sb", "Sb", "Sb", "Sb", "Sb", "Sb", "Al", "Al", "Al", "Al", "Al", "Al", "Sb", "Sb", "Sb", "Sb", "Sb", "Sb", "In", "In", "In", "In", "In", "In", "In", "In", "In", "In", "In", "In", "In", "In", "In", "In", "In", "In", "In", "In", "In", "In", "In", "In", "In", "In", "In", "In", "In", "In", "In", "In"], "cartesian_positions_angstrom": [[-11.235, 4.932, -17.914], [-8.24, 5.817, -16.868], [-1.845, 5.641, -16.597], [-5.097, 5.756, -17.111], [-0.576, 2.266, -16.464], [-10.304, 1.974, -17.192], [-6.985, 2.315, -17.122], [-3.782, 2.287, -16.538], [1.226, 5.961, -15.21], [-3.913, 4.528, -14.557], [-6.554, 3.268, -14.38], [-8.972, 4.848, -14.257], [-11.085, 2.862, -14.483], [-0.957, 3.915, -14.012], [-4.317, 6.166, -12.26], [-8.787, 6.231, -11.974], [-6.632, 1.584, -12.078], [-13.209, 6.084, -12.196], [-2.146, 1.87, -12.22], [-10.934, 1.576, -11.946], [-8.729, 4.634, -9.829], [-4.336, 4.633, -9.838], [-6.531, 3.1, -9.865], [-13.132, 4.622, -9.754], [-10.939, 3.127, -9.781], [-2.174, 3.067, -9.833], [-8.724, 6.184, -7.647], [-4.377, 6.175, -7.654], [-13.111, 6.203, -7.624], [-6.547, 1.558, -7.665], [-10.913, 1.54, -7.633], [-2.197, 1.532, -7.646], [-10.925, 3.09, -5.463], [-6.555, 3.09, -5.463], [-2.185, 3.09, -5.463], [-13.11, 4.635, -5.463], [-8.74, 4.635, -5.463], [-4.37, 4.635, -5.463], [-8.74, 0.0, -3.278], [-4.37, 0.0, -3.278], [-13.11, 0.0, -3.278], [-10.925, 1.545, -3.278], [-6.555, 1.545, -3.278], [-2.185, 1.545, -3.278], [-6.555, 3.09, -1.092], [-2.185, 3.09, -1.092], [-10.925, 3.09, -1.092], [-8.74, 4.635, -1.092], [-4.37, 4.635, -1.092], [0.0, 4.635, -1.092], [-4.37, 0.0, 1.092], [-13.11, 0.0, 1.092], [-8.74, 0.0, 1.092], [-6.555, 1.545, 1.092], [-2.185, 1.545, 1.092], [-10.925, 1.545, 1.092], [-2.185, 3.09, 3.278], [-10.925, 3.09, 3.278], [-6.555, 3.09, 3.278], [-4.37, 4.635, 3.278], [0.0, 4.635, 3.278], [-8.74, 4.635, 3.278], [-13.11, 0.0, 5.463], [-8.74, 0.0, 5.463], [-4.37, 0.0, 5.463], [-2.185, 1.545, 5.463], [-10.925, 1.545, 5.463], [-6.555, 1.545, 5.463], [-13.108, 4.631, 7.65], [-4.376, 4.625, 7.642], [-8.746, 4.626, 7.651], [-2.184, 3.105, 7.634], [-10.938, 3.085, 7.664], [-6.553, 3.088, 7.656], [-8.752, 6.235, 9.788], [-0.034, 6.133, 9.862], [-4.342, 6.146, 9.837], [-2.184, 1.514, 9.763], [-10.972, 1.536, 9.854], [-6.526, 1.534, 9.835], [-0.094, 4.762, 12.181], [-4.281, 4.807, 12.154], [-8.772, 4.866, 12.059], [-10.917, 3.079, 12.265], [-6.575, 3.155, 12.186], [-2.213, 2.863, 12.269], [-0.737, 0.645, 14.092], [-3.665, 0.734, 14.03], [-8.752, 0.535, 14.187], [-6.224, 1.924, 14.73], [-11.291, 1.913, 14.859], [-3.852, 2.675, 16.714], [-0.771, 2.631, 16.602], [-10.281, -0.34, 16.661], [-6.896, -0.362, 16.62], [-0.355, 5.554, 16.885], [-3.612, 5.647, 16.796], [-10.37, 3.03, 17.409], [-7.302, 3.001, 17.27], [-2.067, 1.093, 19.035], [-11.995, 1.01, 18.946], [-8.647, 0.728, 18.979], [-5.374, 1.119, 18.905], [-2.297, 4.176, 19.427], [-12.379, 4.001, 19.635], [-8.663, 3.926, 20.105], [-5.433, 4.269, 19.476], [-3.95, 7.487, 21.648], [-0.526, 7.513, 21.861], [-10.766, 5.914, 21.339], [-7.127, 7.524, 21.649], [-3.092, 4.319, 22.285], [-0.019, 4.308, 22.692], [-10.428, 2.568, 22.239], [-6.371, 4.475, 22.351]]}}, {"contact_face": "(101)", "contact_strains_percent": [3.7, 1.1], "area_angstrom2": 81.0, "formula": "Al31In49Sb36", "electron_barrier_eV": 1.19, "hole_barrier_eV": 0.38, "interface_energy_J_per_m2": 0.27, "k_mesh": [4, 2, 1], "largest_force_eV_per_angstrom": 0.039, "relaxation_settled": true, "thickest_mixed_layer_angstrom": 0.1, "contact_atoms": 49, "contact_atoms_over_3.6_angstrom_from_the_semiconductors": 35, "structure_from_the_learned_potential": {"lattice_angstrom": [[0.0, 6.18, 0.0], [-13.11, 0.0, 0.0], [-4.568, 3.411, 41.579]], "species": ["In", "In", "In", "In", "In", "In", "In", "In", "In", "In", "In", "In", "In", "In", "In", "In", "Sb", "Sb", "Sb", "Sb", "Sb", "Sb", "Al", "Al", "Al", "Al", "Al", "Al", "Sb", "Sb", "Sb", "Al", "Al", "Al", "Sb", "Sb", "Sb", "Al", "Al", "Al", "Sb", "Sb", "Sb", "Al", "Al", "Al", "Sb", "Sb", "Sb", "Al", "Al", "Al", "Sb", "Sb", "Sb", "Al", "Al", "Al", "Sb", "Sb", "Sb", "Al", "Al", "Al", "Sb", "Sb", "Sb", "Sb", "Sb", "Sb", "Al", "Al", "Al", "Al", "Al", "Al", "Sb", "Sb", "Sb", "Sb", "Sb", "Sb", "Al", "In", "In", "In", "In", "In", "In", "In", "In", "In", "In", "In", "In", "In", "In", "In", "In", "In", "In", "In", "In", "In", "In", "In", "In", "In", "In", "In", "In", "In", "In", "In", "In", "In"], "cartesian_positions_angstrom": [[-8.892, 6.192, -17.075], [-4.338, 5.68, -17.175], [-1.479, 2.547, -16.216], [-4.784, 2.585, -16.524], [-11.291, 2.571, -16.299], [-8.069, 3.02, -16.762], [-1.577, 5.794, -15.681], [-11.62, 5.805, -15.712], [-6.558, 0.261, -15.175], [-3.457, 3.994, -14.093], [-9.59, 3.987, -14.129], [0.062, 3.606, -13.774], [-6.515, 3.591, -14.141], [-13.096, 6.194, -12.315], [-8.866, 6.081, -12.236], [-4.23, 6.092, -12.211], [-10.909, 1.922, -12.256], [-2.168, 1.917, -12.256], [-6.55, 1.584, -12.091], [-13.105, 4.702, -9.814], [-8.748, 4.612, -9.787], [-4.357, 4.602, -9.782], [-2.146, 3.112, -9.852], [-10.956, 3.115, -9.848], [-6.558, 3.081, -9.831], [-13.109, 6.201, -7.622], [-4.363, 6.188, -7.635], [-8.748, 6.19, -7.634], [-10.928, 1.556, -7.669], [-2.178, 1.555, -7.671], [-6.554, 1.536, -7.652], [-10.925, 3.09, -5.463], [-6.555, 3.09, -5.463], [-2.185, 3.09, -5.463], [-13.11, 4.635, -5.463], [-8.74, 4.635, -5.463], [-4.37, 4.635, -5.463], [-8.74, 0.0, -3.278], [-4.37, 0.0, -3.278], [-13.11, 0.0, -3.278], [-10.925, 1.545, -3.278], [-6.555, 1.545, -3.278], [-2.185, 1.545, -3.278], [-6.555, 3.09, -1.092], [-2.185, 3.09, -1.092], [-10.925, 3.09, -1.092], [-8.74, 4.635, -1.092], [-4.37, 4.635, -1.092], [0.0, 4.635, -1.092], [-4.37, 0.0, 1.092], [-13.11, 0.0, 1.092], [-8.74, 0.0, 1.092], [-6.555, 1.545, 1.092], [-2.185, 1.545, 1.092], [-10.925, 1.545, 1.092], [-2.185, 3.09, 3.278], [-10.925, 3.09, 3.278], [-6.555, 3.09, 3.278], [-4.37, 4.635, 3.278], [0.0, 4.635, 3.278], [-8.74, 4.635, 3.278], [-13.11, 0.0, 5.463], [-8.74, 0.0, 5.463], [-4.37, 0.0, 5.463], [-2.185, 1.545, 5.463], [-10.925, 1.545, 5.463], [-6.555, 1.545, 5.463], [-13.088, 4.611, 7.634], [-4.395, 4.63, 7.637], [-8.743, 4.66, 7.685], [-2.193, 3.121, 7.614], [-10.902, 3.076, 7.658], [-6.58, 3.088, 7.652], [-13.113, 6.159, 9.8], [-4.385, 6.208, 9.785], [-8.748, 6.195, 9.895], [-2.178, 1.498, 9.718], [-10.945, 1.535, 9.85], [-6.57, 1.574, 9.868], [-4.375, 4.689, 11.966], [-0.039, 4.896, 12.136], [-8.628, 4.742, 12.145], [-6.519, 3.137, 12.049], [-2.109, 2.987, 12.124], [-10.923, 3.121, 12.244], [-4.1, 5.953, 14.536], [-1.047, 7.009, 13.898], [-8.79, 6.311, 14.583], [-6.358, 1.837, 14.446], [-11.349, 1.673, 14.675], [-3.406, 2.81, 15.072], [-6.418, 4.582, 15.995], [-11.66, 4.782, 15.522], [-4.485, 1.738, 17.716], [-0.674, 2.183, 16.75], [-1.573, 5.126, 16.242], [-4.159, 4.882, 18.01], [-7.545, 1.922, 17.314], [-10.566, 2.07, 17.504], [-9.116, 5.032, 17.421], [-11.324, 6.079, 19.532], [-12.629, 3.314, 19.473], [-1.383, 6.283, 19.083], [-2.589, 2.935, 19.999], [-4.605, 6.456, 20.625], [-6.045, 3.311, 20.11], [-7.722, 6.432, 19.908], [-9.169, 3.343, 20.091], [-11.104, 4.251, 22.437], [-12.931, 1.547, 21.976], [-1.341, 5.009, 22.006], [-2.856, 1.731, 22.892], [-4.328, 4.49, 22.947], [-6.215, 1.79, 22.934], [-7.462, 4.937, 22.609], [-9.849, 1.01, 22.149]]}, "structure_relaxed_in_r2scan": {"lattice_angstrom": [[0.0, 6.18, 0.0], [-13.11, 0.0, 0.0], [-4.516, 3.277, 41.477]], "species": ["In", "In", "In", "In", "In", "In", "In", "In", "In", "In", "In", "In", "In", "In", "In", "In", "Sb", "Sb", "Sb", "Sb", "Sb", "Sb", "Al", "Al", "Al", "Al", "Al", "Al", "Sb", "Sb", "Sb", "Al", "Al", "Al", "Sb", "Sb", "Sb", "Al", "Al", "Al", "Sb", "Sb", "Sb", "Al", "Al", "Al", "Sb", "Sb", "Sb", "Al", "Al", "Al", "Sb", "Sb", "Sb", "Al", "Al", "Al", "Sb", "Sb", "Sb", "Al", "Al", "Al", "Sb", "Sb", "Sb", "Sb", "Sb", "Sb", "Al", "Al", "Al", "Al", "Al", "Al", "Sb", "Sb", "Sb", "Sb", "Sb", "Sb", "Al", "In", "In", "In", "In", "In", "In", "In", "In", "In", "In", "In", "In", "In", "In", "In", "In", "In", "In", "In", "In", "In", "In", "In", "In", "In", "In", "In", "In", "In", "In", "In", "In", "In"], "cartesian_positions_angstrom": [[-9.03, 6.184, -16.953], [-4.328, 5.632, -17.154], [-1.431, 2.544, -16.304], [-4.77, 2.595, -16.386], [-11.096, 2.438, -16.347], [-7.922, 3.058, -16.805], [-1.675, 5.845, -15.596], [-11.786, 5.764, -15.732], [-6.587, 0.303, -15.28], [-3.493, 4.003, -14.026], [-9.563, 4.022, -14.216], [0.05, 3.547, -13.854], [-6.529, 3.63, -14.08], [-13.104, 6.121, -12.309], [-8.884, 6.074, -12.25], [-4.203, 6.122, -12.188], [-10.929, 1.907, -12.293], [-2.15, 1.932, -12.237], [-6.555, 1.55, -12.096], [-13.104, 4.689, -9.79], [-8.76, 4.6, -9.804], [-4.362, 4.602, -9.78], [-2.148, 3.11, -9.826], [-10.962, 3.086, -9.864], [-6.563, 3.071, -9.842], [-13.102, 6.206, -7.618], [-4.369, 6.189, -7.637], [-8.744, 6.18, -7.649], [-10.921, 1.551, -7.663], [-2.18, 1.545, -7.653], [-6.558, 1.537, -7.649], [-10.925, 3.09, -5.463], [-6.555, 3.09, -5.463], [-2.185, 3.09, -5.463], [-13.11, 4.635, -5.463], [-8.74, 4.635, -5.463], [-4.37, 4.635, -5.463], [-8.74, 0.0, -3.278], [-4.37, 0.0, -3.278], [-13.11, 0.0, -3.278], [-10.925, 1.545, -3.278], [-6.555, 1.545, -3.278], [-2.185, 1.545, -3.278], [-6.555, 3.09, -1.092], [-2.185, 3.09, -1.092], [-10.925, 3.09, -1.092], [-8.74, 4.635, -1.092], [-4.37, 4.635, -1.092], [0.0, 4.635, -1.092], [-4.37, 0.0, 1.092], [-13.11, 0.0, 1.092], [-8.74, 0.0, 1.092], [-6.555, 1.545, 1.092], [-2.185, 1.545, 1.092], [-10.925, 1.545, 1.092], [-2.185, 3.09, 3.278], [-10.925, 3.09, 3.278], [-6.555, 3.09, 3.278], [-4.37, 4.635, 3.278], [0.0, 4.635, 3.278], [-8.74, 4.635, 3.278], [-13.11, 0.0, 5.463], [-8.74, 0.0, 5.463], [-4.37, 0.0, 5.463], [-2.185, 1.545, 5.463], [-10.925, 1.545, 5.463], [-6.555, 1.545, 5.463], [-13.092, 4.621, 7.635], [-4.393, 4.634, 7.629], [-8.748, 4.662, 7.682], [-2.19, 3.125, 7.616], [-10.909, 3.083, 7.664], [-6.578, 3.098, 7.649], [-13.119, 6.179, 9.799], [-4.376, 6.218, 9.776], [-8.755, 6.212, 9.886], [-2.18, 1.526, 9.73], [-10.95, 1.565, 9.872], [-6.568, 1.579, 9.858], [-4.376, 4.694, 11.959], [-0.056, 4.925, 12.14], [-8.621, 4.77, 12.15], [-6.521, 3.138, 12.041], [-2.124, 2.996, 12.157], [-10.932, 3.159, 12.267], [-4.115, 5.982, 14.513], [-1.096, 7.033, 13.878], [-8.876, 6.339, 14.58], [-6.359, 1.849, 14.439], [-11.408, 1.674, 14.647], [-3.433, 2.844, 15.231], [-6.22, 4.554, 16.139], [-11.66, 4.936, 15.942], [-4.651, 1.546, 17.619], [-0.667, 2.108, 16.733], [-1.598, 5.119, 16.191], [-3.999, 4.744, 18.126], [-7.664, 1.808, 17.173], [-10.63, 2.178, 17.446], [-8.982, 4.949, 17.365], [-11.15, 6.094, 19.447], [-12.72, 3.428, 19.436], [-1.375, 6.295, 19.085], [-2.626, 2.852, 20.075], [-4.578, 6.582, 20.585], [-5.957, 3.365, 20.148], [-7.653, 6.377, 19.851], [-9.122, 3.296, 20.039], [-11.176, 4.228, 22.285], [-12.893, 1.521, 21.83], [-1.234, 4.984, 22.038], [-2.774, 1.618, 22.938], [-4.302, 4.413, 22.74], [-6.256, 1.762, 22.892], [-7.593, 4.947, 22.64], [-9.851, 0.987, 22.09]]}}, {"contact_face": "(110)", "contact_strains_percent": [5.7, -4.5], "area_angstrom2": 81.0, "formula": "Al33In42Sb37", "electron_barrier_eV": 1.13, "hole_barrier_eV": 0.45, "interface_energy_J_per_m2": 0.31, "k_mesh": [4, 4, 1], "largest_force_eV_per_angstrom": 0.058, "relaxation_settled": true, "thickest_mixed_layer_angstrom": 2.0, "contact_atoms": 42, "contact_atoms_over_3.6_angstrom_from_the_semiconductors": 29, "structure_from_the_learned_potential": {"lattice_angstrom": [[4.37, 6.18, 0.0], [-8.74, 6.18, 0.0], [0.911, -0.558, 40.347]], "species": ["In", "In", "In", "In", "In", "In", "In", "In", "In", "In", "In", "In", "Sb", "In", "Al", "Al", "Sb", "Sb", "Sb", "Sb", "Sb", "Sb", "Al", "Al", "Al", "Al", "Al", "Al", "Sb", "Sb", "Sb", "Al", "Al", "Al", "Sb", "Sb", "Sb", "Al", "Al", "Al", "Sb", "Sb", "Sb", "Al", "Al", "Al", "Sb", "Sb", "Sb", "Al", "Al", "Al", "Sb", "Sb", "Sb", "Al", "Al", "Al", "Sb", "Sb", "Sb", "Al", "Al", "Al", "Sb", "Sb", "Sb", "Sb", "Sb", "Sb", "Al", "Al", "Al", "Al", "Al", "Al", "Sb", "Sb", "Sb", "Sb", "Sb", "Al", "Sb", "In", "In", "In", "In", "In", "In", "In", "In", "In", "In", "In", "In", "In", "In", "In", "In", "In", "In", "In", "In", "In", "In", "In", "In", "In", "In", "In", "In", "In"], "cartesian_positions_angstrom": [[-3.432, 3.855, -17.3], [-6.377, 4.843, -17.132], [3.8, 6.045, -16.706], [0.386, 2.68, -16.651], [0.866, 6.856, -16.586], [-2.194, 6.78, -16.25], [-5.181, 7.518, -16.371], [-0.327, 4.881, -14.634], [-2.205, 2.622, -14.777], [-4.21, 5.021, -14.538], [-2.057, 9.189, -14.519], [-6.552, 9.272, -14.333], [-4.324, 10.964, -14.206], [-0.006, 6.083, -12.097], [-4.34, 6.252, -12.083], [-4.385, 12.385, -11.975], [2.24, 7.786, -12.094], [-6.57, 7.703, -11.972], [-2.217, 7.836, -11.996], [-4.352, 4.677, -9.901], [-4.391, 10.83, -9.809], [0.01, 4.556, -9.742], [-2.204, 3.098, -9.867], [-2.18, 9.335, -9.814], [-6.537, 9.242, -9.789], [-4.349, 6.17, -7.661], [-0.008, 6.187, -7.632], [-4.384, 12.377, -7.631], [2.168, 7.735, -7.673], [-2.18, 7.743, -7.662], [-6.538, 7.697, -7.624], [-2.185, 9.27, -5.463], [-6.555, 9.27, -5.463], [-2.185, 3.09, -5.463], [-4.37, 4.635, -5.463], [-4.37, 10.816, -5.463], [0.0, 4.635, -5.463], [-4.37, 6.18, -3.278], [-4.37, 12.361, -3.278], [0.0, 6.18, -3.278], [-2.185, 7.725, -3.278], [-6.555, 7.725, -3.278], [2.185, 7.725, -3.278], [-2.185, 9.27, -1.092], [-6.555, 9.27, -1.092], [-2.185, 3.09, -1.092], [-4.37, 4.635, -1.092], [-4.37, 10.816, -1.092], [0.0, 4.635, -1.092], [-4.37, 6.18, 1.092], [-8.74, 6.18, 1.092], [0.0, 6.18, 1.092], [-2.185, 7.725, 1.092], [-6.555, 7.725, 1.092], [2.185, 7.725, 1.092], [-2.185, 9.27, 3.278], [-6.555, 9.27, 3.278], [-2.185, 3.09, 3.278], [-4.37, 4.635, 3.278], [-4.37, 10.816, 3.278], [0.0, 4.635, 3.278], [-4.37, 6.18, 5.463], [-8.74, 6.18, 5.463], [0.0, 6.18, 5.463], [-2.185, 7.725, 5.463], [-6.555, 7.725, 5.463], [2.185, 7.725, 5.463], [-4.363, 4.636, 7.654], [-4.38, 10.822, 7.66], [-0.002, 4.631, 7.654], [-2.191, 9.293, 7.629], [-6.558, 9.273, 7.644], [-2.188, 3.088, 7.641], [-4.353, 6.205, 9.818], [-0.007, 6.185, 9.83], [-4.379, 12.354, 9.854], [-2.163, 7.741, 9.799], [-6.55, 7.696, 9.805], [2.176, 7.721, 9.825], [-4.25, 4.852, 12.131], [-0.125, 4.694, 12.038], [-2.243, 3.121, 11.974], [-4.404, 11.022, 12.16], [-6.641, 9.18, 12.234], [-2.218, 9.258, 12.242], [-3.065, 6.982, 13.948], [-8.284, 6.967, 14.043], [-0.334, 6.032, 14.571], [-2.449, 1.722, 14.319], [-5.611, 8.235, 14.857], [-0.816, 9.934, 14.97], [-3.71, 5.897, 16.757], [-6.828, 5.907, 16.63], [-1.507, 3.775, 16.265], [-3.251, 9.088, 16.817], [-7.076, 10.43, 16.182], [0.026, 7.951, 17.105], [3.334, 6.71, 16.812], [-1.557, 10.078, 19.439], [-5.544, 7.906, 18.61], [0.255, 2.65, 18.614], [-2.845, 3.73, 19.126], [-4.575, 10.804, 19.236], [1.084, 5.696, 18.89], [-2.045, 6.881, 19.176], [-4.395, 6.139, 20.946], [-3.466, 9.05, 21.84], [-6.328, 10.259, 21.748], [-0.613, 4.65, 21.247], [-7.426, 6.842, 20.913], [2.674, 7.421, 20.803], [-0.394, 7.856, 21.624]]}, "structure_relaxed_in_r2scan": {"lattice_angstrom": [[4.37, 6.18, 0.0], [-8.74, 6.18, 0.0], [1.036, -0.662, 40.548]], "species": ["In", "In", "In", "In", "In", "In", "In", "In", "In", "In", "In", "In", "Sb", "In", "Al", "Al", "Sb", "Sb", "Sb", "Sb", "Sb", "Sb", "Al", "Al", "Al", "Al", "Al", "Al", "Sb", "Sb", "Sb", "Al", "Al", "Al", "Sb", "Sb", "Sb", "Al", "Al", "Al", "Sb", "Sb", "Sb", "Al", "Al", "Al", "Sb", "Sb", "Sb", "Al", "Al", "Al", "Sb", "Sb", "Sb", "Al", "Al", "Al", "Sb", "Sb", "Sb", "Al", "Al", "Al", "Sb", "Sb", "Sb", "Sb", "Sb", "Sb", "Al", "Al", "Al", "Al", "Al", "Al", "Sb", "Sb", "Sb", "Sb", "Sb", "Al", "Sb", "In", "In", "In", "In", "In", "In", "In", "In", "In", "In", "In", "In", "In", "In", "In", "In", "In", "In", "In", "In", "In", "In", "In", "In", "In", "In", "In", "In", "In"], "cartesian_positions_angstrom": [[-3.472, 3.917, -17.384], [-6.397, 4.908, -17.31], [3.898, 6.05, -16.684], [0.522, 2.655, -16.617], [0.957, 6.853, -16.69], [-2.13, 6.884, -16.344], [-5.196, 7.53, -16.36], [-0.334, 4.904, -14.716], [-2.186, 2.625, -14.842], [-4.207, 5.08, -14.635], [-2.073, 9.187, -14.475], [-6.533, 9.301, -14.266], [-4.292, 10.992, -14.165], [-0.013, 6.061, -12.133], [-4.385, 6.203, -12.098], [-4.396, 12.397, -11.937], [2.219, 7.792, -12.12], [-6.577, 7.712, -11.936], [-2.247, 7.783, -11.986], [-4.367, 4.65, -9.894], [-4.382, 10.824, -9.789], [0.007, 4.552, -9.763], [-2.207, 3.083, -9.875], [-2.186, 9.3, -9.807], [-6.532, 9.25, -9.768], [-4.357, 6.16, -7.667], [-0.006, 6.177, -7.644], [-4.384, 12.373, -7.626], [2.168, 7.73, -7.67], [-2.184, 7.727, -7.647], [-6.542, 7.695, -7.614], [-2.185, 9.27, -5.463], [-6.555, 9.27, -5.463], [-2.185, 3.09, -5.463], [-4.37, 4.635, -5.463], [-4.37, 10.816, -5.463], [0.0, 4.635, -5.463], [-4.37, 6.18, -3.278], [-4.37, 12.361, -3.278], [0.0, 6.18, -3.278], [-2.185, 7.725, -3.278], [-6.555, 7.725, -3.278], [2.185, 7.725, -3.278], [-2.185, 9.27, -1.092], [-6.555, 9.27, -1.092], [-2.185, 3.09, -1.092], [-4.37, 4.635, -1.092], [-4.37, 10.816, -1.092], [0.0, 4.635, -1.092], [-4.37, 6.18, 1.092], [-8.74, 6.18, 1.092], [0.0, 6.18, 1.092], [-2.185, 7.725, 1.092], [-6.555, 7.725, 1.092], [2.185, 7.725, 1.092], [-2.185, 9.27, 3.278], [-6.555, 9.27, 3.278], [-2.185, 3.09, 3.278], [-4.37, 4.635, 3.278], [-4.37, 10.816, 3.278], [0.0, 4.635, 3.278], [-4.37, 6.18, 5.463], [-8.74, 6.18, 5.463], [0.0, 6.18, 5.463], [-2.185, 7.725, 5.463], [-6.555, 7.725, 5.463], [2.185, 7.725, 5.463], [-4.362, 4.633, 7.632], [-4.384, 10.828, 7.65], [-0.008, 4.626, 7.632], [-2.191, 9.306, 7.608], [-6.562, 9.279, 7.637], [-2.19, 3.082, 7.644], [-4.353, 6.219, 9.774], [-0.018, 6.187, 9.791], [-4.378, 12.359, 9.843], [-2.169, 7.751, 9.749], [-6.553, 7.703, 9.784], [2.167, 7.716, 9.819], [-4.267, 4.887, 12.092], [-0.135, 4.684, 11.982], [-2.281, 3.122, 11.964], [-4.397, 11.022, 12.156], [-6.63, 9.186, 12.217], [-2.193, 9.248, 12.185], [-3.09, 7.026, 13.93], [-8.352, 7.005, 14.031], [-0.357, 6.002, 14.526], [-2.485, 1.812, 14.369], [-5.637, 8.233, 14.859], [-0.792, 9.928, 14.984], [-3.782, 5.974, 16.803], [-6.851, 5.927, 16.582], [-1.662, 3.877, 16.343], [-3.172, 9.12, 17.056], [-7.218, 10.37, 16.132], [0.105, 7.924, 17.19], [3.316, 6.674, 16.809], [-1.536, 9.965, 19.639], [-5.612, 7.941, 18.604], [0.157, 2.647, 18.582], [-2.89, 3.736, 19.226], [-4.486, 10.735, 19.509], [1.233, 5.579, 18.914], [-1.998, 6.839, 19.221], [-4.389, 6.187, 20.954], [-3.428, 8.986, 22.015], [-6.283, 10.177, 21.902], [-0.53, 4.606, 21.289], [-7.439, 6.986, 20.983], [2.676, 7.301, 20.898], [-0.297, 7.802, 21.702]]}}], "notes_on_the_results": {"notes": ["in cells 1, 2, 3 and 4 the two interfaces together are rich in the semiconductor's anions, as the search could choose among a face's endings and add atoms; a real contact with fewer to draw on could have another barrier", "the chemical potentials given are in the middle of the range that the two crystals allow; the search could add or remove atoms at those, as if from a reservoir, and the interface energy includes what that gained; had the two crystals been their only source, with pure elements left over, the same cells would give about 0.4 J/m², or less if those elements reacted in turn", "in 2 of its 4 cells the two crystals have mixed, so the interface isn't abrupt: the barrier there is that of the mixed layer found, and not of the contact's own crystal and face, and the interface energy includes the heat of that reaction, as far as this thin cell and short search let it go"]}, "run_times": ["structure search with the learned potential PET-MAD, 7 runs (112 to 167 atoms): 333 to 735 s each on 16 vCPUs (AMD EPYC, Intel Xeon).", "r²SCAN relaxation in our DFT code, 4 runs (112 to 116 atoms): 125 to 273 s each on 16 vCPUs (AMD EPYC, Intel Xeon).", "r²SCAN single point in our DFT code (114 atoms): 574 s on 16 vCPUs (AMD EPYC).", "r²SCAN single point in our DFT code, 3 runs (112 to 116 atoms): 87 to 309 s each on 16 vCPUs (AMD EPYC, Intel Xeon)."]}